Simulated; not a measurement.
{"formula": "MgIn2", "space_group": "Immm", "property": "electric field gradients and quadrupole couplings", "method": {"name": "r²SCAN", "program": "dft", "known_error": "In our tests on 74 crystals, 83 quadrupole couplings of various elements lay typically 10% from the measured ones, and within 25% four times in five, though small ones can be far off."}, "notes": ["The gradients are for atoms at rest. Vzz is the tensor's principal value of largest size. A coupling is the size of eQVzz/h, for the isotope's tabulated quadrupole moment Q (Stone, IAEA, INDC(NDS)-0833, 2021).", "Spin–orbit coupling is left out, which can move the gradients at and beside In. In our tests it moved some heavy elements' by next to nothing, and Bi's in Bi₂Se₃ by over half."], "caution": "Some of these results are doubtful; see the notes after them.", "structure": {"cell": {"a": 3.334, "b": 4.402, "c": 9.802}, "sites": [["Mg", "2a", 0, 0, 0], ["In", "4i", 0, 0, 0.3362]], "relaxed_in": "r²SCAN", "starting_structure": "a calculated one from the Alexandria database"}, "values": {"sites": {"Mg": {"Vzz_1e21_V_per_m2": -0.28, "asymmetry": 0.26, "isotope": "25Mg", "quadrupole_coupling_size_MHz": 1.33, "highest_NQR_line_MHz": 0.395}, "In": {"Vzz_1e21_V_per_m2": 2.82, "asymmetry": 0.99, "isotope": "115In", "quadrupole_coupling_size_MHz": 52.7, "highest_NQR_line_MHz": 8.04}}}, "ground_state": {"method": "r²SCAN", "program": "dft", "energy_above_hull_meV_per_atom": 29, "magnetic_order": "none"}, "notes_on_the_results": {"notes": ["By Löwdin's projections, In's p orbital along the axis of Vzz holds 0.68 electrons, and the two across it 0.79 each on average. These counts move charge from anions to cations, so they compare only between sites with like neighbours, and to about 0.03 electron. In our tests an imbalance of under 0.2 electron followed the gradient poorly.", "At Mg, a coarser mesh of k-points may change the gradient by up to a quarter, or by 0.04 × 10²¹ V/m² where it is small.", "Where the asymmetry is near 1, Vzz's sign and axis say little.", "The remaining notes are on the crystal's structure and ground state.", "Another structure of this formula, one built by analogy with a form of MgAl₂, in space group I4_1/amd, lies 10 meV per atom below the crystal."]}, "run_times": {"this_property": ["r²SCAN single point with electric field gradients, 2 runs (3 atoms): 12 s (6,000 k-points) and 21 s (14,580 k-points) on 16 vCPUs (AMD EPYC).", "r²SCAN single point (3 atoms, 3,000 k-points): 20 s on 4 vCPUs (AMD EPYC).", "Together these used 10 vCPU-minutes."]}}